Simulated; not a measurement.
{"formula": "Ba6SbB3S12", "space_group": "P2_1/c", "property": "relaxed structure and ground state", "method": {"name": "rev-vdW-DF2", "program": "VASP 6.6.1", "in_general": "The crystal is relaxed with density functional theory in VASP, a plane-wave PAW code, using rev-vdW-DF2, a nonlocal van der Waals functional, with spin. DFT starts from a learned potential's guess (PET-MAD or PET-OMat) where that lies near the starting structure, and from the starting structure too where the guess goes far. A few collinear magnetic orders are tried wherever a moment survives, and the relaxation keeps the starting symmetry unless such an order lowers it. All this is at 0 K, for perfectly ordered crystals, without zero-point energy, spin–orbit coupling or a Hubbard U. VASP gives the energies, forces and stresses, and our own optimiser moves the atoms and the cell, with the stress corrected for the finite cutoff."}, "structure": {"cell": {"a": 12.868, "b": 21.056, "c": 8.356, "beta": 101.54}, "sites": [["Ba", "4e", 0.0126, 0.1587, 0.3718], ["Ba", "4e", 0.1092, 0.6319, 0.6596], ["Ba", "4e", 0.2645, 0.0826, 0.061], ["Ba", "4e", 0.2699, 0.0131, 0.5517], ["Ba", "4e", 0.3672, 0.6377, 0.4061], ["Ba", "4e", 0.4845, 0.6669, 0.9717], ["Sb", "4e", 0.2613, 0.2502, 0.2375], ["B", "4e", 0.0572, 0.006, 0.7693], ["B", "4e", 0.2351, 0.72, 0.0288], ["B", "4e", 0.471, 0.5319, 0.7336], ["S", "4e", 0.079, 0.0192, 0.2401], ["S", "4e", 0.0935, 0.0859, 0.711], ["S", "4e", 0.1118, 0.2048, 0.0345], ["S", "4e", 0.1307, 0.7384, 0.3932], ["S", "4e", 0.1663, 0.5478, 0.3491], ["S", "4e", 0.229, 0.6338, 0.0334], ["S", "4e", 0.2642, 0.1538, 0.4198], ["S", "4e", 0.3353, 0.5569, 0.732], ["S", "4e", 0.3446, 0.7397, 0.6623], ["S", "4e", 0.4105, 0.2061, 0.124], ["S", "4e", 0.4343, 0.4102, 0.3154], ["S", "4e", 0.4938, 0.5495, 0.2054]], "relaxed_in": "rev-vdW-DF2", "starting_structure": "a measured one from the Crystallography Open Database", "before_relaxation": {"space_group": "P2_1/c", "cell": {"a": 12.925, "b": 21.139, "c": 8.419, "beta": 101.74}, "sites": [["Ba", "4e", 0.0126, 0.159, 0.3737], ["Ba", "4e", 0.1091, 0.6313, 0.6559], ["Ba", "4e", 0.2638, 0.0829, 0.0563], ["Ba", "4e", 0.2687, 0.0124, 0.5466], ["Ba", "4e", 0.3694, 0.6373, 0.403], ["Ba", "4e", 0.4865, 0.667, 0.9672], ["Sb", "4e", 0.2602, 0.2471, 0.2368], ["B", "4e", 0.0562, 0.0051, 0.7679], ["B", "4e", 0.2359, 0.7206, 0.0245], ["B", "4e", 0.4715, 0.5309, 0.734], ["S", "4e", 0.0785, 0.0196, 0.2357], ["S", "4e", 0.0914, 0.0843, 0.7092], ["S", "4e", 0.1116, 0.2049, 0.0375], ["S", "4e", 0.1332, 0.7378, 0.3924], ["S", "4e", 0.1647, 0.5492, 0.3426], ["S", "4e", 0.2311, 0.6351, 0.0287], ["S", "4e", 0.2633, 0.1532, 0.4149], ["S", "4e", 0.3364, 0.5559, 0.7263], ["S", "4e", 0.3461, 0.7396, 0.6566], ["S", "4e", 0.4083, 0.2063, 0.1268], ["S", "4e", 0.4335, 0.4127, 0.3144], ["S", "4e", 0.4939, 0.5497, 0.2012]]}}, "values": {"volume_Å3_per_atom": 25.21, "density_g_per_cm3": 4.08, "formation_energy_eV_per_atom": -1.517, "band_gap_eV": 2.48, "least_direct_gap_eV": 2.48, "magnetic_order": "none"}, "measured": ["The calculation began from the structure of COD 4342932 (Li et al., Inorganic Chemistry, 2015, doi:10.1021/acs.inorgchem.5b00189)."], "notes_on_the_results": {"notes": ["Relaxed Ba₆SbB₃S₁₂: space group P2_1/c, 88 atoms in the primitive cell, 25.21 Å³ per atom, 4.08 g/cm³", "Neighbours: Ba1 has 9 S at 3.08 to 3.66 Å. Ba2 has 9 S (8 at 3.17 to 3.35 and 1 at 3.78 Å) [1 more S at 4.41 Å]. Ba3 and Ba6 have 9 S at 3.14 to 3.50 Å. Ba4 has 8 S at 3.14 to 3.31 Å. Ba5 has 9 S at 3.09 to 3.69 Å. Sb has 3 S (1 at 2.48, 1 at 2.49 and 1 at 2.53 Å) [SbS₃ trigonal pyramid]. B1, B2 and B3 have 3 S at 1.80 to 1.84 Å. S1, S2, S11 and S12 have 1 B at 1.82 to 1.84 Å and 4 Ba at 3.14 to 3.40 Å. S3, S7 and S10 have 1 Sb at 2.48 to 2.53 Å and 4 Ba at 3.16 to 3.48 Å. S4, S5, S6 and S8 have 1 B at 1.80 to 1.82 Å and 5 Ba at 3.08 to 3.69 Å. S9 has 1 B at 1.82 Å and 5 Ba (4 at 3.09 to 3.29 and 1 at 3.78 Å). The shortest Ba–B distance is 3.45 Å and Ba–Sb 3.83 Å.", "Formation energy: −1.517 eV per atom, from bcc Ba (space group Im-3m), rhombohedral Sb (space group R-3m), α-rhombohedral B (space group R-3m) and orthorhombic S₈ (space group Fddd).", "Magnetism: no moments survive from a start with parallel spins.", "Band gap (rev-vdW-DF2): 2.48 eV, direct, at a point near k = (0.15, 0, −0.16). The valence bands are as high at a point near k = (0.2, 0, −0.37), to within 0.01 eV. Here k is in the reciprocal axes of the conventional cell."]}, "run_times": {"this_calculation": ["The learned potential PET-MAD, first guess at the structure, which DFT may not use (88 atoms): 20 s on 4 vCPUs (AMD EPYC).", "VASP, rev-vdW-DF2 single point, 2 runs (88 atoms): 35 min (12 k-points) and 65 min (4 k-points, spin-polarised, light settings) on 32 vCPUs (AMD EPYC).", "The learned potential PET-OMat, finite-difference Hessian to precondition DFT's relaxation (88 atoms): 48 s on 4 vCPUs (AMD EPYC).", "VASP, rev-vdW-DF2 relaxation (88 atoms, 4 k-points, 5 steps): 93 min on 32 vCPUs (AMD EPYC).", "VASP, rev-vdW-DF2 single point with band energies (88 atoms, 6 k-points, bands at 133 k-points): 9.7 h on 32 vCPUs (AMD EPYC).", "Together these used 414 vCPU-hours."]}}